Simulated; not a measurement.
{"formula": "TiCo2Pd", "space_group": "P4/mmm", "property": "orbital make-up of the electronic states", "method": {"name": "r²SCAN, with Löwdin's projections of the states", "program": "our DFT code", "known_error": "In our tests on 61 crystals, our DFT code and VASP agreed within 0.05 eV on a centre and 1 point on a share nine times in ten, but another choice of orbitals often changes a share by 10 to 60% of itself, and typically moves a centre by 0.1 eV, or by 0.3 for an early metal's d and 0.7 for a metal's p."}, "notes": ["Our DFT code projects the states on free atoms' orbitals, made orthogonal by Löwdin's method, and our own script averages over energy, so counts and shares are approximate.", "A shell's centre is the mean energy of the middle 80% of its filled states, over all its element's atoms, and its marks are the means around their 10% and 90% points. Its count includes its share of the bonds, so a formally empty shell has one too.", "Energies are from the Fermi level, and states are counted down to −12 eV, or −17 for Ti 3d. A shell may have gaps between its marks, so its centre is a mean and needn't be a level. Weight in a distant band can pull a mark far out, and the centre too.", "Densities of states are of both spins, and are converged to about 5%, except beside narrow peaks and in dips. Those at the Fermi level are averaged over about 0.1 eV, so beside a steep edge they take in its tail.", "The rest of the states lies in shells that aren't named, such as most elements' outer s, or in no orbital, as between the atoms. Most metals' empty p shells aren't projected on, so their neighbours' counts and shares take in part of that weight.", "The remaining notes are on the crystal's structure and ground state.", "r²SCAN puts the magnetic metals Cr, Fe and Co too low in energy beside many of their compounds, so one that has been made can seem unstable, most of all where that element is among its competing phases.", "r²SCAN can give a metal moments that are too large, or that the real one lacks, and can choose the wrong order."], "values": {"filled_shells": {"Ti 3d": {"electrons_per_atom": 2.9, "centre_eV": -2.58, "lower_mark_eV": -5.2, "upper_mark_eV": -0.6}, "Co 3d": {"electrons_per_atom": 7.8, "centre_eV": -2.3, "lower_mark_eV": -4.3, "upper_mark_eV": -0.9}, "Pd 4d": {"electrons_per_atom": 9.2, "centre_eV": -4.19, "lower_mark_eV": -5.4, "upper_mark_eV": -1.9}}, "states_at_the_fermi_level_per_eV_per_atom": 0.48, "mean_states_per_eV_per_atom_in_ranges_from_the_fermi_level": {"−1.5 to 0 eV": 1.05, "−0.3 to 0 eV": 0.54, "0 to 0.3 eV": 0.38, "0 to 1.5 eV": 1.08}, "shares_at_the_fermi_level_percent": {"Co 3d": 65, "Ti 3d": 19, "Pd 4d": 4, "the rest": 12}, "states_at_the_fermi_level_per_eV_per_atom_of_its_element": {"Ti 3d": 0.37, "Co 3d": 0.63, "Pd 4d": 0.076}}, "structure": {"cell": {"a": 3.677, "c": 3.802}, "sites": [["Ti", "1a", 0, 0, 0], ["Co", "2e", 0, 0.5, 0.5], ["Pd", "1c", 0.5, 0.5, 0]], "relaxed_in": "r²SCAN", "starting_structure": "a calculated one from the Alexandria database"}, "ground_state": {"method": "r²SCAN", "program": "our DFT code", "energy_above_hull_meV_per_atom": 60, "magnetic_order": "ferrimagnetic"}, "notes_on_the_results": {"notes": ["Within 1.5 eV of the Fermi level the density of states, per eV and atom and averaged over about 0.1 eV, is highest (2.23) at +1.35 eV. Within 1.5 eV of the Fermi level it is lowest (0.32) at +0.25 eV."]}, "run_times": {"this_property": ["Our DFT code, r²SCAN single point with density of states (4 atoms, 900 k-points, 5,508-point k-mesh for the density of states, spin-polarised): 2.1 min on 4 vCPUs (Intel Xeon)."]}}